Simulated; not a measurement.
{"formula": "Rb2CeCl6", "space_group": "P-3m1", "property": "refractive index and optical absorption", "method": {"name": "r²SCAN+rVV10 by independent particles, moved to HSE06's gap, without excitons, local fields, phonons or spin–orbit coupling", "program": "dft", "known_error": "In our tests on 54 crystals with direct gaps over 1.2 eV, it missed the refractive index measured below the gap by 3% on average, while Abbe numbers were about a quarter too high, and absorption near the edge was often only half the measured."}, "notes": ["r²SCAN+rVV10 misplaces the f levels of Ce, so the transitions from or to them are unreliable.", "The onsets share the error of HSE06's gap. In our three tests on gaps that end in an empty f level, HSE06 without spin–orbit coupling lay 0 to 1.1 eV above the measured optical gap.", "The remaining notes are on the crystal's structure and ground state.", "The gap of a halide in r²SCAN+rVV10 is typically 25 to 35% too narrow, by our tests."], "caution": "Some of these results are doubtful; see the notes after them.", "structure": {"cell": {"a": 7.294, "c": 5.793}, "sites": [["Rb", "2d", "1/3", "2/3", 0.2586], ["Ce", "1a", 0, 0, 0], ["Cl", "6i", 0.1732, 0.8268, 0.7527]], "relaxed_in": "r²SCAN+rVV10", "starting_structure": "a calculated one, made by putting other elements into a structure from the Materials Project or the Crystallography Open Database and relaxing it with the learned potential PET-OMat"}, "values": {"refractive_index_at_long_wavelengths": 1.79, "electronic_permittivity": 3.22, "refractive_index_at_589_nm": 1.86, "refractive_index_at_589_nm_by_polarisation": {"across c": 1.88, "along c": 1.82}, "birefringence_at_long_wavelengths": 0.042, "birefringence_at_589_nm": 0.052, "abbe_number": 14, "onset_of_direct_absorption_at_1_per_μm_eV": 3.34, "onset_above_band_gap_eV": 0.21, "onset_of_direct_absorption_at_10_per_μm_eV": 3.4, "direct_absorption_at_589_nm_per_μm": 0, "efficiency_of_an_ideal_solar_cell_0.5_μm_thick_by_direct_absorption_percent": 2.0}, "ground_state": {"method": "r²SCAN+rVV10", "program": "dft", "energy_above_hull_meV_per_atom": 0, "magnetic_order": "none"}, "notes_on_the_results": {"notes": ["Every transition is moved up by 1.34 eV, which makes the least direct gap 3.14 eV, as in HSE06. That is also its band gap, to within 0.02 eV.", "The transition across r²SCAN+rVV10's least direct gap, at Γ, is forbidden or nearly so: its Kane energy 2|p|²/m is under 0.01 eV. No transition at that point up to 3.0 eV higher has a mean Kane energy of 1 eV.", "The polarisations' onsets lie close together: their spread, from where one reaches 1 per μm to where all do, is 0.02 eV.", "Up to 10 eV, the mean ε₂, smoothed by 0.1 eV, has peaks of 1.8 at 3.7 eV, 1.6 at 4.2 eV, 1.9 at 5.6 eV and 2.7 at 7.5 eV.", "Sunlight (AM1.5G) offers 1.2 mA/cm² above the band gap of 3.13 eV, of which a film 500 nm thick on a mirror, with no reflection at its front, absorbs 0.8. With only the radiative loss of a perfect absorber with that gap, a film's efficiency would be 2.0%.", "Spin–orbit coupling, which is left out, narrows the band gap by 0.08 eV, and may move the onsets by as much."]}, "run_times": {"this_property": ["HSE06 single point with band energies (9 atoms, 48 k-points, bands at 1 k-point): 67 s on 16 vCPUs (Intel Xeon).", "r²SCAN+rVV10 single point with independent-particle optics (9 atoms, 80 k-points, 96 bands, k·p interpolation between the k-points): 56 s on 4 vCPUs (Intel Xeon).", "r²SCAN+rVV10 single point with independent-particle optics (9 atoms, 80 k-points, 1 k-point for the optics, 30 empty bands): 35 s on 4 vCPUs (Intel Xeon).", "Together these used 24 vCPU-minutes."]}}